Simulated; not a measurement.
{"formula": "Rb2KSbCl6", "space_group": "P2_1/c", "property": "electric field gradients and quadrupole couplings", "method": {"name": "r²SCAN+rVV10", "program": "dft", "known_error": "In our tests on 74 crystals, 83 quadrupole couplings of various elements lay typically 10% from the measured ones, and within 25% four times in five, though small ones can be far off."}, "notes": ["The gradients are for atoms at rest. Vzz is the tensor's principal value of largest size. A coupling is the size of eQVzz/h, for the isotope's tabulated quadrupole moment Q (Stone, IAEA, INDC(NDS)-0833, 2021). A site's number counts its element's sites in the structure's order.", "Spin–orbit coupling is left out, which can move the gradients at and beside Sb. In our tests it moved some heavy elements' by next to nothing, and Bi's in Bi₂Se₃ by over half.", "The remaining notes are on the crystal's structure and ground state.", "The gap of a halide in r²SCAN+rVV10 is typically 25 to 35% too narrow, by our tests.", "With spin–orbit coupling a gap in r²SCAN+rVV10 is usually too narrow, so it needn't be nearer the real one than the gap without."], "structure": {"cell": {"a": 7.371, "b": 8.017, "c": 13.143, "beta": 124.81}, "sites": [["Rb", "4e", 0.2811, 0.0815, 0.7506], ["K", "2a", 0, 0, 0], ["Sb", "2d", 0.5, 0, 0.5], ["Cl", "4e", 0.1588, 0.0325, 0.2662], ["Cl", "4e", 0.2517, 0.675, 0.0492], ["Cl", "4e", 0.3887, 0.2152, 0.056]], "relaxed_in": "r²SCAN+rVV10", "starting_structure": "a calculated one from the Alexandria database"}, "values": {"sites": {"Rb": {"Vzz_1e21_V_per_m2": -1.82, "asymmetry": 0.44, "isotope": "87Rb", "quadrupole_coupling_size_MHz": 5.89, "highest_NQR_line_MHz": 3.03}, "K": {"Vzz_1e21_V_per_m2": 0.57, "asymmetry": 0.35, "isotope": "39K", "quadrupole_coupling_size_MHz": 0.827, "highest_NQR_line_MHz": 0.422}, "Sb": {"Vzz_1e21_V_per_m2": 1.02, "asymmetry": 0.71, "isotope": "121Sb", "quadrupole_coupling_size_MHz": 13.3, "highest_NQR_line_MHz": 3.7}, "Cl1": {"Vzz_1e21_V_per_m2": 9.96, "asymmetry": 0.12, "Vzz_axis": "towards a neighbouring Sb", "isotope": "35Cl", "quadrupole_coupling_size_MHz": 19.7, "highest_NQR_line_MHz": 9.86}, "Cl2": {"Vzz_1e21_V_per_m2": 9.82, "asymmetry": 0.08, "Vzz_axis": "towards a neighbouring Sb", "isotope": "35Cl", "quadrupole_coupling_size_MHz": 19.4, "highest_NQR_line_MHz": 9.71}, "Cl3": {"Vzz_1e21_V_per_m2": 10.3, "asymmetry": 0.15, "Vzz_axis": "towards a neighbouring Sb", "isotope": "35Cl", "quadrupole_coupling_size_MHz": 20.3, "highest_NQR_line_MHz": 10.2}}}, "ground_state": {"method": "r²SCAN+rVV10", "program": "dft", "energy_above_hull_meV_per_atom": 15, "magnetic_order": "none"}, "notes_on_the_results": {"notes": ["By Löwdin's projections, Cl1's p orbital along the axis of Vzz holds 1.73 electrons, and the two across it 1.94 each on average; Cl2's p orbital along the axis of Vzz holds 1.73 electrons, and the two across it 1.94 each on average; Cl3's p orbital along the axis of Vzz holds 1.73 electrons, and the two across it 1.94 each on average. These counts move charge from anions to cations, so they compare only between sites with like neighbours, and to about 0.03 electron. In our tests such counts followed large changes of a gradient, but not always those of about 10%."]}, "run_times": {"this_property": ["r²SCAN+rVV10 single point with electric field gradients (20 atoms, 72 k-points): 15 s on 16 vCPUs (Intel Xeon).", "r²SCAN+rVV10 single point (20 atoms, 72 k-points): 15 s on 16 vCPUs (Intel Xeon).", "Together these used 8.0 vCPU-minutes."]}}